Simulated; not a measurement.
{"step": "SiFCH3* → CH3* + SiF*", "face": "HfSi(210)", "about": "Part of a network of reactions for the thermal atomic layer deposition of HfSi on itself. The slab was cut from the crystal at rev-vdW-DF2's lattice (a = 6.878, b = 3.778, c = 5.234 Å), and is 6.0 Å thick, with its lowest 42% of atoms held and Si outermost. In rev-vdW-DF2 it had the lowest surface energy of 39 endings of 9 low-index faces that aren't polar, each in its smallest cell, at chemical potentials midway between those of the film's equilibria with its two neighbouring solids. In rev-vdW-DF2's tests of this slab with Cl, CO and an adatom, a finer k-mesh than the energies' moved an energy of adsorption by up to 0.004 eV (0.2%), a wider cell (where the site was the same) by 0.009 eV (0.5%), and more held layers by 0.07 eV (4.1%), where the percentages are of those energies' mean size.", "method": "Plane-wave PAW DFT in our DFT code. rev-vdW-DF2 made the structures and vibrations, from starts that learned potentials proposed, and r²SCAN+rVV10, optB88-vdW and RPBE are single points on those structures. optB88-vdW is close kin to rev-vdW-DF2, so their agreement shows little, and RPBE has no dispersion, so it binds large fragments too weakly. A star marks what is adsorbed. Each fragment is alone in its cell on a clean face, where a film that grows is crowded and rough. Energies are electronic, with no zero-point energy unless they say so. The slab is Hf24Si24, with its lowest 20 atoms held, in a cell of 1.07 nm² by 22.5 Å, with a dipole correction. Its k-mesh is 2×2 shifted for structures and 3×3 for energies, which are extrapolated from a Gaussian smearing of 0.2 eV. Each energy had a search for lower electronic states. rev-vdW-DF2's also tested for a magnet, and the other methods have spin only where it found one. Wavenumbers are with the slab held still, so by the reduced mass the stretch of a bond to one of its atoms is too low, by up to about half where that atom is much the lighter. Reactants and products are each at their lowest found, and apart, from runs that aren't among those timed here. Atoms count as bonded within 1.22 times the sum of their covalent radii plus 0.1 Å, and hollows of different stacking aren't told apart.", "search": "The learned potential PET-MAD began 18 scans and 40 guesses with the bonds half made, and refined the lowest, which it also tried at 24 other places. Another learned potential climbed from 32 copies of the lowest tops. DFT tried 3 of the lowest paths, and a lower one may exist. Moves between sites and conformers are taken to be faster than the step. One calculator jumped between all these structures, which is the likely cause of any warning on its trajectory's energy.", "known_errors": ["Against 15 barriers of small molecules on Ru, Rh, Ir and NiAl, derived from measurements (three are those of functionals that match molecular beams, one of them RPBE), the mean absolute error was 0.41 eV (46% of the mean size) in rev-vdW-DF2, 0.50 (55%) in r²SCAN+rVV10, 0.35 (39%) in optB88-vdW and 0.16 (18%) in RPBE. On average rev-vdW-DF2 put the 7 from the gas 0.56 eV (77%) too low, the 5 splittings on the surface 0.29 eV (31%) too low and the 3 recombinations 0.28 eV (22%) too high. In rev-vdW-DF2, 29 differences between them of over 0.2 eV (0.87 on average) were 58% off, and 86% had the right sign. So rev-vdW-DF2 missed our pass mark (0.2 eV and 25%, with differences under 50% off and 85% right in sign). RPBE met it. Trends between faces are barely tested. No measured case had a halogen, a precursor or a large ligand, or was on Mo or a silicide.", "A random 162 steps were searched again on PET-MAD alone, about three times as hard and from another seed. In rev-vdW-DF2 its top was over 0.1 eV lower (about 14% of a typical barrier) in 24, and that much higher in 11. Only 10 of the lower ones were converged saddles that lead to the products, and those were at most 0.5 eV lower.", "As a test of the program alone, VASP made r²SCAN+rVV10 single points on the same structures for 1099 steps of smaller fragments without spin. Its barriers differed from our DFT code's by a mean 0.004 eV (0.6% of their mean size), and by at most 0.03."], "outcome": "The top is a saddle that was converged on DFT's forces, with a negative curvature along its mode. DFT relaxations from its two sides gave the structures before and after it. Those could stop at 0.05 eV/Å, so either may be a shelf and no true minimum.", "top_above_the_reactants_eV": {"r²SCAN+rVV10": 1.45, "optB88-vdW": 1.36, "RPBE": 1.38}, "reaction_energy_eV": {"rev-vdW-DF2": 0.89, "r²SCAN+rVV10": 1.04, "optB88-vdW": 0.93, "RPBE": 1.21, "range": "0.32 eV, 31% of their mean size (0.15 eV without RPBE)", "signs": "agree"}, "rates": {"about": "By transition-state theory, at kT/h over the highest in free energy of the top and the two sides, with no tunnelling, diffusion or count of equivalent paths. Where two fragments meet, a constant is per site, and is to be multiplied by both coverages. The adsorbate's atoms vibrate harmonically on a rigid slab, with imaginary modes and those under 50 cm⁻¹ raised to that, which understates the entropy of what is loosely bound.", "°C": [200, 300, 400], "forward": {"rev-vdW-DF2_zero_point_change_to_the_top_eV": -0.07, "rev-vdW-DF2_prefactor_over_the_top_at_300_°C_per_s": "8.7e+12", "log10_rate_constant_per_s": {"rev-vdW-DF2": [-0.8, 1.6, 3.4], "r²SCAN+rVV10": [-1.8, 0.8, 2.6], "optB88-vdW": [-0.9, 1.6, 3.3], "RPBE": [-1.1, 1.4, 3.1], "range": [1.0, 0.8, 0.8], "range_without_RPBE": [1.0, 0.8, 0.8]}}, "backward": {"rev-vdW-DF2_zero_point_change_to_the_top_eV": -0.02, "rev-vdW-DF2_prefactor_over_the_top_at_300_°C_per_s": "3.6e+13", "log10_rate_constant_per_s": {"rev-vdW-DF2": [8.8, 9.7, 10.3], "r²SCAN+rVV10": [9.4, 10.2, 10.8], "optB88-vdW": [9.2, 10.0, 10.6], "RPBE": [11.9, 12.2, 12.5], "range": [3.1, 2.5, 2.2], "range_without_RPBE": [0.6, 0.5, 0.5]}}}, "in_rev-vdW-DF2": {"apart": {"SiFCH3*": "Si to 2 Hf and 1 Si; F to 1 Hf", "CH3*": "C to 2 Hf and 1 Si; H to 1 Hf (×2)", "SiF*": "F to 1 Hf; Si to 2 Hf and 1 Si"}, "along_the_path": {"before": {"eV_against_the_top_on_the_structures_mesh": -0.8, "parting_C1–Si5_Å": 1.94, "bonded": "C to 1 Hf; H to 1 Hf; Si to 2 Hf and 1 Si"}, "top": {"eV_against_the_top_on_the_structures_mesh": 0.0, "parting_C1–Si5_Å": 3.09, "bonded": "C to 1 Hf; Si to 2 Hf and 2 Si"}, "after": {"eV_against_the_top_on_the_structures_mesh": -0.01, "parting_C1–Si5_Å": 3.62, "bonded": "C to 1 Hf; Si to 2 Hf and 1 Si"}}, "at_the_top": {"bonds_to_the_slab_Å": {"C1–Hf(s)": [2.26], "Si5–Si(s)": [2.47, 2.71], "Si5–Hf(s)": [2.52, 3.31]}, "own_bonds_Å": {"C1–H2": 1.1, "C1–H3": 1.1, "C1–H4": 1.11, "Si5–F6": 1.61}, "bader_charge_e": -0.71, "bader_charges_e": {"C1": -0.51, "H2": -0.01, "H3": 0.0, "H4": -0.02, "Si5": 0.67, "F6": -0.86}, "work_function_eV": {"clean": 4.4, "with_it": 4.71}, "d_band_centre_of_the_bonded_atoms_when_clean_eV": 1.42, "largest_move_of_a_slab_atom_Å": 0.33, "wavenumbers_cm-1": "35i 80 103 128 161 186 216 234 360 449 516 843 1125 1357 1373 2856 2963 3005"}}, "run_times": ["a search for a fragment's poses with the learned potential PET-MAD (54 atoms): 230 s on 16 vCPUs (AMD EPYC).", "a search for a step's saddles with the learned potential PET-MAD (54 atoms): 514 s on 16 vCPUs (Intel Xeon).", "rev-vdW-DF2 search for a saddle and its ends in our DFT code, with the learned potential PET-MAD choosing the steps, 2 runs (54 atoms): 129 to 1,284 s each on 16 vCPUs (AMD EPYC).", "rev-vdW-DF2 relaxation of a slab in our DFT code (48 atoms): 69 s on 16 vCPUs (Intel Xeon).", "rev-vdW-DF2 single point on a slab in our DFT code, with a search for lower electronic states, 3 runs (48 to 54 atoms): 25 to 254 s each on 16 vCPUs (AMD EPYC, Intel Xeon).", "r²SCAN+rVV10 single point on a slab in our DFT code, with a search for lower electronic states, 2 runs (48 to 54 atoms): 90 to 200 s each on 16 vCPUs (AMD EPYC, Intel Xeon).", "optB88-vdW single point on a slab in our DFT code, with a search for lower electronic states, 2 runs (48 to 54 atoms): 41 to 50 s each on 16 vCPUs (AMD EPYC).", "RPBE single point on a slab in our DFT code, with a search for lower electronic states, 2 runs (48 to 54 atoms): 24 to 54 s each on 16 vCPUs (AMD EPYC, Intel Xeon).", "searches for saddles and their ends with a learned potential, and not DFT (54 atoms): 28 s on one shared H100.", "rev-vdW-DF2 force constants of an adsorbate by finite differences in our DFT code (54 atoms): 682 s on 16 vCPUs (AMD EPYC)."]}